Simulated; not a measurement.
{"formula": "HfPd2Zn", "space_group": "Fm-3m", "property": "Bader charges", "method": {"name": "r²SCAN, with Bader's analysis of the density", "program": "our DFT code", "known_error": "In our tests on over 100 crystals, our DFT code's and VASP's mean charges of an element differed by 0.01 e in the median, and by about 0.3 e at most, in perchlorates, where our DFT code's match a calculation with all the electrons."}, "notes": ["A Bader charge is not an oxidation state: in a salt it's usually smaller, and in an alloy it also counts how the atoms share the space.", "Our own script averages the atoms' charges, and gives any maximum of the density on a bond between two like atoms of a non-metal or metalloid to those atoms.", "Electrons between the atoms, as in an electride, count as an atom's unless the density has a maximum there.", "The values leave out spin–orbit coupling."], "structure": {"cell": {"a": 6.351}, "sites": [["Hf", "4a", 0, 0, 0], ["Pd", "8c", 0.25, 0.25, 0.25], ["Zn", "4b", 0.5, 0.5, 0.5]], "relaxed_in": "r²SCAN", "starting_structure": "a calculated one from the Open Quantum Materials Database"}, "values": {"mean_charges_e": {"Hf": 1.81, "Pd": -1.01, "Zn": 0.21}, "mean_basin_volumes_Å3": {"Hf": 12.8, "Pd": 19.1, "Zn": 13.0}}, "ground_state": {"method": "r²SCAN", "program": "our DFT code", "energy_above_hull_meV_per_atom": 21, "magnetic_order": "none"}, "notes_on_the_results": {"notes": ["The remaining notes are on the crystal's structure and ground state.", "The crystal lies 21 meV per atom above another structure of this formula, one from OQMD in space group Pmmn."]}, "run_times": {"this_property": ["Our DFT code, r²SCAN single point with Bader charges (4 atoms, 15×15×15 k-mesh): 28 s on 4 vCPUs (Intel Xeon)."]}}